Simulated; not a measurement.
{"material": "amorphous Si₃₇B₃₅H₂₈ at 2.081 g/cm³", "family": "covalent amorphous films", "design": {"base": "Si", "second": "H", "second_percent": 28, "third": "B", "third_percent": 35, "fourth": null, "fourth_percent": 0, "packing": 96}, "nominal_atomic_percent": {"B": 35.0, "H": 28.0, "Si": 37.0}, "method": "One cell of this glass, which learned potentials quenched from the melt and DFT then relaxed. One cell's values scatter about the glass's. Springs hindered gas molecules from forming while it was hot, and where there is Si they also hinder any O from bonding to C or H. The density is an input. So fast a quench leaves far more dangling bonds than a real film has, and the composition may really crystallise or unmix. VASP then calculated the cells in r²SCAN+rVV10 at one k-point, without spin. A cell counts as relaxed if no force is over 0.15 eV/Å. A learned potential proposes how the ions follow a strain or a field, and directions in which it slides are pinned. That can leave one cell's modulus a fifth too high. The moduli are Voigt's averages, an upper bound. Neighbours are counted within 0.4 Å of the sum of their covalent radii but not across four-membered rings, and their means are over the atoms other than hydrogen. The mean bond length averages each kind of bond's median, and leaves out bonds to hydrogen. The formation energy is from the elements' crystals and molecules, whose runs had their own cutoff and k-meshes, with no correction. The electrons' responses are plain r²SCAN's. The spectrum is of independent electrons on a finer mesh, with the empty bands raised by HSE06's shift. The index is at 633 nm, from ε∞ in a finite field, with that spectrum's dispersion. A defect's absorption can pull a cell's index below √ε∞.", "check_against_measurements": {"summary": "Against measurements on deposited films, at their measured densities, this method's mean error, and its root-mean-square error in a change, were: Young's modulus 15% high and 31% (9 cases, and 4 with no value); index 31% high and 76% (10 cases, and 7 with no value); dielectric constant κ 4% low and 23% (13 cases, and 1 with no value). Over amorphous materials of all sorts, they were 1% high and 2% for 50 bond lengths, and 1% high and 13% for 53 coordination numbers. The index did no better than predicting no change. No formation energy or thermal conductivity was compared.", "properties": {"Young's modulus": {"bar": "missed, with an error in a change of 31%, against a bar of 22% and 143% for predicting no change", "least_change_taken_as_resolved": "37%"}, "dielectric constant κ": {"bar": "missed, with an error in a change of 23%, against a bar of 15% and 40% for predicting no change", "least_change_taken_as_resolved": "27%"}, "mean bond length": {"bar": "missed, with an error in a change of 2.7% among films, against a bar of 2% and 22% for predicting no change", "least_change_taken_as_resolved": "4%"}, "mean coordination number": {"bar": "missed, with an error in a change of 13% (15% among films), against a bar of 10% and 69% for predicting no change", "least_change_taken_as_resolved": "17%"}}, "failed": {"refractive index": "an error in a change of 76%, against a bar of 3.5% and 18% for predicting no change"}}, "atoms_in_the_cell": {"B": 43, "H": 35, "Si": 46}, "density_g_per_cm3": 2.081, "youngs_modulus_gpa": 105.051, "mean_coordination": 4.978, "mean_bond_length_angstrom": 2.023, "formation_energy_ev_per_atom": 0.14, "pressure_gpa": 2.208, "bulk_modulus_gpa": 71.132, "shear_modulus_gpa": 41.891, "failures": [], "structure_from_the_learned_potential": {"cubic_cell_side_angstrom": 11.266, "positions_angstrom": {"B": [[8.975, 6.136, 6.799], [6.352, 3.261, 6.457], [4.306, 0.061, 9.175], [0.278, 8.804, 2.226], [5.79, 0.265, 8.327], [6.136, 5.862, 7.698], [6.312, 4.219, 7.843], [0.071, 10.009, 0.97], [2.884, 10.813, 8.34], [5.481, 10.025, 9.13], [7.871, 5.256, 8.086], [3.813, 9.622, 9.136], [1.309, 8.823, 0.76], [1.62, 10.501, 0.287], [3.089, 9.209, 7.622], [1.189, 9.518, 3.557], [7.796, 3.459, 7.525], [3.932, 9.272, 6.138], [2.607, 6.031, 0.212], [11.243, 10.469, 2.659], [5.498, 4.854, 6.259], [6.343, 3.927, 4.85], [2.793, 9.96, 2.9], [6.093, 6.548, 6.117], [7.454, 6.811, 7.122], [4.125, 0.621, 7.406], [6.243, 5.63, 4.707], [2.557, 11.198, 1.674], [2.844, 9.536, 1.173], [5.839, 0.067, 6.638], [9.101, 5.184, 5.382], [6.338, 9.995, 7.648], [5.57, 9.742, 6.145], [4.379, 10.96, 5.804], [1.977, 8.547, 2.344], [9.138, 4.453, 7.016], [3.014, 4.451, 0.77], [7.738, 4.924, 4.324], [7.774, 6.517, 5.336], [1.526, 11.158, 3.104], [4.865, 8.838, 7.868], [2.906, 10.636, 6.634], [0.843, 0.199, 1.497]], "H": [[7.592, 7.888, 7.552], [1.446, 6.261, 0.63], [3.836, 9.186, 0.662], [8.234, 5.396, 9.212], [3.782, 9.896, 3.529], [8.143, 2.527, 8.176], [8.05, 7.501, 4.727], [10.174, 4.084, 7.459], [4.314, 4.757, 6.235], [9.885, 6.837, 7.112], [1.916, 10.905, 6.041], [3.293, 6.94, 0.578], [6.292, 9.325, 5.15], [10.207, 10.8, 3.133], [5.533, 3.663, 8.652], [7.467, 9.669, 7.755], [5.211, 9.157, 2.046], [8.044, 4.894, 3.14], [10.396, 9.988, 0.248], [6.636, 0.734, 6.073], [5.33, 7.413, 5.938], [10.155, 4.699, 4.919], [0.556, 4.312, 8.904], [1.033, 9.166, 4.679], [3.351, 0.808, 1.562], [10.23, 9.853, 5.24], [5.683, 2.317, 6.552], [8.541, 8.299, 9.121], [2.409, 7.403, 2.606], [4.263, 0.221, 4.752], [3.833, 1.772, 7.278], [3.45, 8.995, 10.066], [6.072, 9.636, 10.078], [6.542, 1.105, 8.696], [3.608, 8.475, 5.326]], "Si": [[1.847, 3.999, 6.327], [9.809, 10.605, 8.088], [10.133, 4.512, 0.378], [1.381, 6.306, 5.658], [2.97, 3.086, 4.378], [5.993, 2.996, 10.146], [5.974, 7.906, 1.878], [0.477, 1.971, 0.748], [10.011, 7.568, 2.464], [2.484, 2.891, 10.934], [4.748, 4.368, 1.793], [7.859, 10.001, 0.471], [11.153, 4.475, 2.504], [9.998, 6.792, 0.198], [2.178, 4.468, 2.594], [8.432, 1.794, 2.064], [1.719, 7.719, 7.613], [8.119, 3.938, 1.288], [4.96, 7.023, 8.817], [10.699, 2.286, 3.001], [9.156, 10.751, 5.744], [10.204, 2.388, 10.331], [0.365, 2.157, 6.34], [6.114, 7.092, 10.906], [7.91, 1.916, 10.892], [2.831, 6.335, 3.794], [0.835, 7.499, 10.66], [2.701, 6.275, 9.301], [6.307, 4.844, 0.19], [9.764, 1.64, 5.069], [8.04, 8.846, 2.53], [5.08, 6.222, 3.219], [2.038, 4.099, 8.756], [8.206, 3.236, 5.503], [1.329, 10.894, 9.548], [4.351, 1.402, 10.664], [8.212, 7.977, 10.523], [0.138, 8.985, 8.771], [1.371, 1.436, 4.308], [7.377, 10.314, 4.244], [10.731, 6.111, 4.202], [9.082, 0.02, 10.216], [5.211, 2.877, 3.586], [6.457, 0.916, 3.058], [6.176, 0.47, 0.777], [11.195, 1.219, 8.505]]}}, "structure_relaxed_by_dft": {"cubic_cell_side_angstrom": 11.266, "positions_angstrom": {"B": [[8.875, 6.285, 6.772], [6.552, 3.213, 6.501], [4.362, 0.137, 9.038], [0.248, 8.825, 2.162], [5.854, 0.292, 8.201], [6.077, 5.816, 7.776], [6.47, 4.214, 7.854], [0.091, 10.056, 0.928], [2.899, 10.932, 8.198], [5.489, 10.054, 9.018], [7.862, 5.384, 8.088], [3.806, 9.721, 9.009], [1.286, 8.808, 0.69], [1.674, 10.497, 0.257], [3.085, 9.293, 7.474], [1.177, 9.478, 3.506], [8.021, 3.523, 7.481], [4.002, 9.304, 6.025], [2.544, 5.712, 0.726], [0.004, 10.487, 2.633], [5.567, 4.734, 6.31], [6.445, 3.861, 4.875], [2.797, 9.881, 2.867], [5.981, 6.477, 6.155], [7.316, 6.852, 7.168], [4.244, 0.684, 7.272], [6.236, 5.568, 4.754], [2.62, 11.147, 1.658], [2.857, 9.469, 1.126], [5.956, 0.062, 6.525], [9.152, 5.364, 5.322], [6.389, 9.998, 7.565], [5.651, 9.722, 6.051], [4.512, 10.977, 5.663], [1.94, 8.485, 2.285], [9.283, 4.641, 7.011], [3.013, 4.163, 1.056], [7.777, 4.927, 4.356], [7.605, 6.603, 5.426], [1.564, 11.144, 3.121], [4.86, 8.864, 7.776], [3.059, 10.754, 6.502], [0.919, 0.208, 1.492]], "H": [[7.376, 7.933, 7.605], [1.369, 6.026, 0.697], [3.856, 9.094, 0.62], [8.27, 5.504, 9.209], [3.778, 9.788, 3.509], [8.39, 2.626, 8.18], [7.876, 7.567, 4.77], [10.329, 4.452, 7.555], [4.399, 4.51, 6.318], [9.723, 7.085, 7.054], [2.017, 11.005, 5.851], [3.292, 6.655, 0.673], [6.332, 9.25, 5.05], [10.225, 10.84, 3.087], [5.743, 3.466, 8.619], [7.526, 9.689, 7.675], [5.204, 9.165, 2.173], [8.023, 5.008, 3.075], [10.393, 10.117, 0.223], [6.803, 0.679, 5.958], [5.11, 7.248, 5.982], [10.009, 4.421, 5.705], [0.513, 4.304, 9.033], [1.028, 9.098, 4.63], [3.456, 0.733, 1.566], [10.32, 9.838, 5.258], [5.966, 2.228, 6.667], [8.491, 8.243, 9.116], [2.285, 7.288, 2.572], [4.431, 0.168, 4.569], [3.996, 1.84, 7.108], [3.389, 9.14, 9.955], [6.05, 9.688, 9.997], [6.625, 1.113, 8.588], [3.632, 8.537, 5.199]], "Si": [[1.861, 4.054, 6.436], [9.711, 10.699, 8.043], [10.141, 4.556, 0.548], [1.303, 6.338, 5.617], [3.066, 2.97, 4.633], [6.008, 3.084, 10.181], [5.896, 7.881, 1.914], [0.392, 1.935, 0.804], [10.033, 7.552, 2.429], [2.44, 2.85, 10.978], [4.794, 4.24, 1.866], [7.897, 9.87, 0.494], [11.091, 4.418, 2.722], [10.011, 6.788, 0.149], [2.103, 4.212, 2.808], [8.092, 1.959, 1.967], [1.633, 7.877, 7.413], [8.033, 4.201, 1.461], [4.845, 7.048, 8.785], [10.286, 2.292, 2.763], [9.246, 10.781, 5.686], [10.184, 2.572, 10.423], [0.394, 2.171, 6.391], [5.981, 7.15, 10.898], [7.913, 1.918, 10.826], [2.798, 6.237, 3.815], [0.752, 7.61, 10.471], [2.493, 6.499, 9.152], [6.231, 4.938, 0.24], [9.889, 1.664, 4.979], [8.017, 8.737, 2.549], [5.066, 6.143, 3.255], [2.01, 4.215, 8.886], [8.294, 3.271, 5.484], [1.374, 10.985, 9.491], [4.345, 1.438, 10.564], [8.152, 7.865, 10.503], [0.101, 9.126, 8.709], [1.749, 1.066, 4.746], [7.446, 10.303, 4.207], [10.615, 6.13, 4.217], [8.572, 11.17, 9.999], [5.276, 2.821, 3.669], [6.319, 0.817, 3.028], [6.149, 0.344, 0.728], [11.11, 1.306, 8.594]]}}, "run_times": ["melt and quenches on learned NEPs in LAMMPS, and an anneal on PET-MAD-S 1.6, 6 runs (123 to 124 atoms): 3,327 to 12,253 s each on 4 vCPUs (AMD EPYC, Intel Xeon).", "r²SCAN+rVV10 relaxation in VASP, 6 runs (123 to 124 atoms): 382 to 708 s each on 16 vCPUs (AMD EPYC, Intel Xeon).", "r²SCAN response to a field in VASP, 4 runs (123 to 124 atoms): 890 to 1,512 s each on 16 vCPUs (AMD EPYC, Intel Xeon).", "r²SCAN+rVV10 force constants in VASP, 3 runs (123 to 124 atoms): 421 to 599 s each on 16 vCPUs (AMD EPYC, Intel Xeon).", "r²SCAN+rVV10 elastic constants in VASP, 6 runs (123 to 124 atoms): 667 to 4,005 s each on 16 vCPUs (AMD EPYC).", "HSE06 levels in VASP, 4 runs (123 to 124 atoms): 74 to 81 s each on 16 vCPUs (AMD EPYC).", "r²SCAN optical spectrum in VASP, 4 runs (123 to 124 atoms): 246 to 402 s each on 16 vCPUs (AMD EPYC).", "r²SCAN+rVV10 force constants in VASP, with no result: 348 s on 16 vCPUs (AMD EPYC)."]}